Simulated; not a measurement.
{"formula": "ScSb2S4Br", "space_group": "C2/m", "property": "electric field gradients and quadrupole couplings", "method": {"name": "r²SCAN+rVV10", "program": "dft", "known_error": "In our tests on 74 crystals, 83 quadrupole couplings of various elements lay typically 10% from the measured ones, and within 25% four times in five, though small ones can be far off."}, "notes": ["The gradients are for atoms at rest. Vzz is the tensor's principal value of largest size. A coupling is the size of eQVzz/h, for the isotope's tabulated quadrupole moment Q (Stone, IAEA, INDC(NDS)-0833, 2021). A site's number counts its element's sites in the structure's order.", "Spin–orbit coupling is left out, which can move the gradients at and beside Sb. In our tests it moved some heavy elements' by next to nothing, and Bi's in Bi₂Se₃ by over half.", "The remaining notes are on the crystal's structure and ground state.", "The gap in r²SCAN+rVV10 is typically 20 to 30% too narrow, by our tests."], "caution": "Some of these results are doubtful; see the notes after them.", "values": {"sites": {"Sc": {"Vzz_1e21_V_per_m2": -1.5, "asymmetry": 0.8, "isotope": "45Sc", "quadrupole_coupling_size_MHz": 7.96, "highest_NQR_line_MHz": 1.59}, "Sb1": {"Vzz_1e21_V_per_m2": -20.2, "asymmetry": 0.1, "isotope": "121Sb", "quadrupole_coupling_size_MHz": 266, "highest_NQR_line_MHz": 79.6}, "Sb2": {"Vzz_1e21_V_per_m2": -21.5, "asymmetry": 0.19, "isotope": "121Sb", "quadrupole_coupling_size_MHz": 283, "highest_NQR_line_MHz": 84.3}, "S1": {"Vzz_1e21_V_per_m2": -13.2, "asymmetry": 0.41, "isotope": "33S", "quadrupole_coupling_size_MHz": 22.1, "highest_NQR_line_MHz": 11.4}, "S2": {"Vzz_1e21_V_per_m2": 6.87, "asymmetry": 0.81, "isotope": "33S", "quadrupole_coupling_size_MHz": 11.5, "highest_NQR_line_MHz": 6.36}, "S3": {"Vzz_1e21_V_per_m2": -0.85, "asymmetry": 0.92, "isotope": "33S", "quadrupole_coupling_size_MHz": 1.43, "highest_NQR_line_MHz": 0.812}, "S4": {"Vzz_1e21_V_per_m2": 6.91, "asymmetry": 0.79, "isotope": "33S", "quadrupole_coupling_size_MHz": 11.6, "highest_NQR_line_MHz": 6.38}, "Br": {"Vzz_1e21_V_per_m2": -7.38, "asymmetry": 0.11, "Vzz_axis": "at 84° to its shortest bond (to Sc)", "isotope": "79Br", "quadrupole_coupling_size_MHz": 55.1, "highest_NQR_line_MHz": 27.6}}}, "structure": {"cell": {"a": 20.238, "b": 3.82, "c": 11.735, "beta": 119.15}, "sites": [["Sc", "4i", 0.1646, 0, 0.4417], ["Sb", "4i", 0.206, 0, 0.0986], ["Sb", "4i", 0.454, 0, 0.2141], ["S", "4i", 0.0385, 0, 0.2162], ["S", "4i", 0.181, 0, 0.8704], ["S", "4i", 0.2913, 0, 0.6457], ["S", "4i", 0.3983, 0, 0.9735], ["Br", "4i", 0.3931, 0, 0.4637]], "relaxed_in": "r²SCAN+rVV10", "starting_structure": "a guess, made by putting other elements into another crystal's structure, and relaxing or resizing it with learned potentials"}, "ground_state": {"method": "r²SCAN+rVV10", "program": "dft", "energy_above_hull_meV_per_atom": 0, "magnetic_order": "none"}, "notes_on_the_results": {"notes": ["By Löwdin's projections, Br's p orbital along the axis of Vzz holds 1.87 electrons, and the two across it 1.80 each on average. These counts move charge from anions to cations, so they compare only between sites with like neighbours, and to about 0.03 electron. In our tests an imbalance of under 0.2 electron followed the gradient poorly.", "Where the asymmetry is near 1, Vzz's sign and axis say little."]}, "run_times": {"this_property": ["r²SCAN+rVV10 single point with electric field gradients (16 atoms, 120 k-points): 6 s on 16 vCPUs (AMD EPYC).", "r²SCAN+rVV10 single point (16 atoms, 120 k-points): 7 s on 16 vCPUs (AMD EPYC).", "Together these used 3.5 vCPU-minutes."]}}